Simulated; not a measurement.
{"formula": "HfTcFeSb", "space_group": "F-43m", "property": "band gap", "method": {"name": "HSE06, without phonons or spin–orbit coupling, but for the values that name the coupling", "program": "dft", "known_error": "In our tests on eight compounds of Cr, Fe, Co or Ni without moments, HSE06's gap was always wider than the measured one, by 0.5 to 2.3 eV, about as much as it lay above plain r²SCAN's."}, "notes": ["The change that spin–orbit coupling makes to the gap is from HSE06 made self-consistent with it.", "The remaining notes are on the crystal's structure and ground state.", "r²SCAN puts the magnetic metals Cr, Fe and Co too low in energy beside many of their compounds, so one that has been made can seem unstable, most of all where that element is among its competing phases."], "structure": {"cell": {"a": 6.31}, "sites": [["Hf", "4a", 0, 0, 0], ["Tc", "4c", 0.25, 0.25, 0.25], ["Fe", "4d", 0.75, 0.75, 0.75], ["Sb", "4b", 0.5, 0.5, 0.5]], "relaxed_in": "r²SCAN", "starting_structure": "a calculated one from the Open Quantum Materials Database"}, "values": {"band_gap_eV": 1.21, "gap_type": "direct", "valence_top_at": "Γ", "conduction_bottom_at": "Γ", "least_direct_gap_eV": 1.21, "band_gap_with_spin_orbit_eV": 1.21, "least_direct_gap_with_spin_orbit_eV": 1.21}, "ground_state": {"method": "r²SCAN", "program": "dft", "energy_above_hull_meV_per_atom": 169, "band_gap_eV": 0.62, "band_gap_with_spin_orbit_eV": 0.6, "magnetic_order": "none"}, "run_times": {"this_property": ["HSE06 single point with band energies (4 atoms, 6×6×6 k-mesh, bands at 2 k-points): 15 s on 16 vCPUs (Intel Xeon).", "HSE06 single point (4 atoms, 4×4×4 k-mesh): 5 s on 16 vCPUs (Intel Xeon).", "HSE06+SOC single point (4 atoms, 4×4×4 k-mesh): 29 s on 16 vCPUs (Intel Xeon).", "Together these used 13 vCPU-minutes."]}}